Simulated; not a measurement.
{"formula": "Sr2YPd4Sn3", "space_group": "P-4m2", "property": "Mössbauer parameters", "of": {"nucleus": "119Sn"}, "method": {"name": "r²SCAN", "program": "dft", "known_error": "In our tests its isomer shifts missed 27 measured ones by 0.12 mm/s on average, and its splittings were typically a quarter off, and too large for tin(II)."}, "notes": ["The parameters are for atoms at rest. Velocities are for the γ ray of 23.87 keV. The splitting has the sign of eQVzz, for the excited level's tabulated quadrupole moment Q of −132 mb (Stone, IAEA, INDC(NDS)-0833, 2021). A site's number counts its element's sites in the structure's order.", "The isomer shift is against CaSnO₃ or SnO₂, from the density at the nucleus by a straight line that is fitted to the measured shifts of 27 sites. How well it ranks similar crystals hasn't been tested.", "Spin–orbit coupling is left out, which can move the gradients at and beside Sn. In our tests it moved some heavy elements' by next to nothing, and Bi's in Bi₂Se₃ by over half."], "structure": {"cell": {"a": 4.629, "c": 11.211}, "sites": [["Sr", "2g", 0, 0.5, 0.2707], ["Y", "1a", 0, 0, 0], ["Pd", "1c", 0.5, 0.5, 0.5], ["Pd", "1d", 0, 0, 0.5], ["Pd", "2g", 0, 0.5, 0.8549], ["Sn", "1b", 0.5, 0.5, 0], ["Sn", "2g", 0, 0.5, 0.6192]], "relaxed_in": "r²SCAN", "starting_structure": "a calculated one from the Alexandria database"}, "values": {"sites": {"Sn1": {"isomer_shift_mm_per_s": 1.68, "quadrupole_splitting_mm_per_s": -0.63, "Vzz_1e21_V_per_m2": 7.66, "asymmetry": 0, "Vzz_axis": "along c"}, "Sn2": {"isomer_shift_mm_per_s": 1.79, "quadrupole_splitting_mm_per_s": 0.18, "Vzz_1e21_V_per_m2": -2.07, "asymmetry": 0.44, "Vzz_axis": "along c (towards a neighbouring Pd)"}}, "mean_isomer_shift_mm_per_s": 1.76}, "ground_state": {"method": "r²SCAN", "program": "dft", "energy_above_hull_meV_per_atom": 45, "magnetic_order": "none"}, "notes_on_the_results": {"notes": ["By Löwdin's projections, Sn1's valence shell holds 1.35 s and 3.11 p electrons, of which the p orbital along the axis of Vzz holds 1.00 electrons, and the two across it 1.06 each on average; Sn2's valence shell holds 1.35 s and 2.87 p electrons, of which the p orbital along the axis of Vzz holds 0.95 electrons, and the two across it 0.96 each on average. These counts move charge from anions to cations, so they compare only between sites with like neighbours, and to about 0.03 electron. In our tests an imbalance of under 0.2 electron followed the gradient poorly. In a few test crystals an s electron was worth about +3.6 mm/s of shift, and a p electron −0.4."]}, "run_times": {"this_property": ["r²SCAN single point with electric field gradients (10 atoms, 1,620 k-points): 32 s on 16 vCPUs (AMD EPYC).", "r²SCAN single point with electric field gradients (10 atoms, 768 k-points): 59 s on 4 vCPUs (AMD EPYC).", "r²SCAN single point (10 atoms, 384 k-points): 44 s on 4 vCPUs (AMD EPYC).", "Together these used 15 vCPU-minutes."]}}